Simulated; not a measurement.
{"fragment": "CH3N", "formula": "CH3N", "face": "RuAl(110)", "about": "Part of a network of reactions for the thermal atomic layer deposition of RuAl on itself. The slab was cut from the crystal at rev-vdW-DF2's lattice (a = 2.993 Å), and is 6.3 Å thick, with its lowest 50% of atoms held and Al and Ru outermost. In rev-vdW-DF2 its surface energy is 42% above that of the lowest face that was tried, (100), at chemical potentials midway between those of the film's equilibria with its two neighbouring solids. In rev-vdW-DF2's tests of this slab with Cl, CO and an adatom, a finer k-mesh than the energies' moved an energy of adsorption by up to 0.007 eV (0.4%), a wider cell (where the site was the same) by 0.01 eV (0.6%), and more held layers by 0.05 eV (2.7%), where the percentages are of those energies' mean size. The clean slab has no moment in rev-vdW-DF2, but r²SCAN+rVV10 has a magnetic state that is 1 meV an atom lower, which isn't used.", "method": "Plane-wave PAW DFT. rev-vdW-DF2 made the structures and vibrations, from starts that learned potentials proposed, and r²SCAN+rVV10, optB88-vdW and RPBE are single points on those structures. optB88-vdW is close kin to rev-vdW-DF2, so their agreement shows little, and RPBE has no dispersion, so it binds large fragments too weakly. A star marks what is adsorbed. Each fragment is alone in its cell on a clean face, where a film that grows is crowded and rough. Energies are electronic, with no zero-point energy unless they say so. The slab is Al32Ru32, with its lowest 32 atoms held, in a cell of 1.01 nm² by 22.5 Å, with a dipole correction. Its k-mesh is 2×2 shifted for structures and 3×3 for energies, which are extrapolated from a Gaussian smearing of 0.2 eV. Each energy had a search for lower electronic states. rev-vdW-DF2's also tested for a magnet, and the other methods have spin only where it found one. Free molecules and solids were relaxed in rev-vdW-DF2 too, in cells and meshes of their own, and each method has one cutoff for them and the slab. Atoms count as bonded within 1.22 times the sum of their covalent radii plus 0.1 Å, and hollows of different stacking aren't told apart. Wavenumbers are with the slab held still, so by the reduced mass the stretch of a bond to one of its atoms is too low, by up to about half where that atom is much the lighter.", "search": "The learned potential PET-MAD relaxed 40 starts, which were made by docking it at random sites. It then tried 16 changes to the lowest. Another learned potential relaxed 96 more starts. DFT relaxed 3 of the proposed structures.", "known_errors": ["Against 9 binding energies of H, O and small molecules on Ru, Rh and Ir, derived from measurements, the mean absolute error was 0.33 eV (29% of the mean size) in rev-vdW-DF2, 0.49 (43%) in r²SCAN+rVV10, 0.33 (29%) in optB88-vdW and 0.29 (25%) in RPBE. In rev-vdW-DF2, all of them were too strong. RPBE's error is mostly that of NH₃ and two alkanes, which it binds too weakly or not at all. In rev-vdW-DF2, 7 differences between them of over 0.2 eV (0.61 on average) were 25% off, and 100% had the right sign. So rev-vdW-DF2 missed our pass mark (0.2 eV and 25%, with differences under 50% off and 85% right in sign). Trends between faces are barely tested. No measured case had a halogen, a precursor or a large ligand, or was on Mo or a compound.", "A random 75 early fragments were searched again, about three times as hard and from another seed. In rev-vdW-DF2 that found a state over 0.1 eV lower (3% of a mean formation energy) in 6 of them, by at most 0.8 eV. The larger ones among them had had about 50 to 65 starts on PET-MAD, where later ones have 112."], "first_starts_that_became_something_else_on_PET-MAD": {"CN* + 3 H*": 3, "HCN* + 2 H*": 1}, "formation_energy_eV": {"reaction": "CH4(g) + NH3(g) → CH3N* + 2 H2(g)", "rev-vdW-DF2": 0.15, "r²SCAN+rVV10": 0.19, "optB88-vdW": 0.1, "RPBE": 1.01, "range": "0.91 eV, 251% of their mean size (0.09 eV without RPBE)", "signs": "agree"}, "in_rev-vdW-DF2": {"bonded": "N to 1 Al and 2 Ru", "bonds_to_the_slab_Å": {"N5–Al(s)": [1.9], "N5–Ru(s)": [2.02, 2.02]}, "own_bonds_Å": {"C1–H2": 1.1, "C1–H3": 1.1, "C1–H4": 1.1, "C1–N5": 1.46}, "bader_charge_e": -0.92, "bader_charges_e": {"C1": 0.32, "H2": 0.02, "H3": 0.01, "H4": 0.02, "N5": -1.3}, "work_function_eV": {"clean": 4.91, "with_it": 4.59}, "d_band_centre_of_the_bonded_atoms_when_clean_eV": -0.83, "largest_move_of_a_slab_atom_Å": 0.17, "wavenumbers_cm-1": "96 143 147 361 406 421 1044 1063 1081 1379 1418 1419 2896 2960 2967", "poses_and_their_eV_above_it_on_the_structures_mesh": [["N to 1 Al and 2 Ru", 0.0], ["N to 2 Al and 2 Ru", 0.3]], "structure_Å": "C1 0.00 0.00 2.60; H2 -0.11 -1.00 3.05; H3 -0.90 0.60 2.84; H4 0.88 0.49 3.05; N5 0.18 -0.13 1.15; Al(s) 1.43 -1.01 0.04; Ru(s) -1.33 -0.87 0.02; Ru(s) 0.38 1.54 0.02"}, "run_times": ["a search for a fragment's poses with the learned potential PET-MAD (69 atoms): 114 s on 16 vCPUs (AMD EPYC).", "relaxations with a learned potential, and not DFT (69 atoms): 9 s on one shared H100.", "rev-vdW-DF2 relaxation of a slab, 4 runs (64 to 69 atoms): 22 to 105 s each on 16 vCPUs (AMD EPYC, Intel Xeon).", "rev-vdW-DF2 single point on a slab, with a search for lower electronic states, 3 runs (64 to 69 atoms): 40 to 566 s each on 16 vCPUs (AMD EPYC, Intel Xeon).", "r²SCAN+rVV10 single point on a slab, with a search for lower electronic states, 2 runs (64 to 69 atoms): 60 to 344 s each on 16 vCPUs (AMD EPYC, Intel Xeon).", "optB88-vdW single point on a slab, with a search for lower electronic states, 2 runs (64 to 69 atoms): 40 to 61 s each on 16 vCPUs (AMD EPYC, Intel Xeon).", "RPBE single point on a slab, with a search for lower electronic states, 2 runs (64 to 69 atoms): 22 to 80 s each on 16 vCPUs (Intel Xeon).", "rev-vdW-DF2 force constants of an adsorbate by finite differences in the DFT code (69 atoms): 551 s on 16 vCPUs (Intel Xeon)."]}